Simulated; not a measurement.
{"formula": "Ru6Al5As", "space_group": "Immm", "property": "band gap", "method": {"name": "HSE06, without phonons or spin–orbit coupling", "program": "dft", "known_error": "In our tests HSE06 closed several narrow gaps, of up to 0.3 eV, and an optical one of 0.75 eV. A zero can also be false where the real crystal has a lower symmetry."}, "structure": {"cell": {"a": 4.215, "b": 5.972, "c": 12.65}, "sites": [["Ru", "4g", 0, 0.26, 0], ["Ru", "8l", 0, 0.2453, 0.3371], ["Al", "2b", 0, 0.5, 0.5], ["Al", "4i", 0, 0, 0.1655], ["Al", "4j", 0.5, 0, 0.3243], ["As", "2c", 0.5, 0.5, 0]], "relaxed_in": "r²SCAN", "starting_structure": "a calculated one from the Alexandria database"}, "values": {"band_gap_eV": 0.0}, "ground_state": {"method": "r²SCAN", "program": "dft", "energy_above_hull_meV_per_atom": 0, "band_gap_eV": 0.0, "magnetic_order": "none"}, "run_times": {"this_property": ["HSE06 single point with band energies (12 atoms, 135 k-points, bands at 13 k-points): 4.1 min on 16 vCPUs (AMD EPYC)."]}}